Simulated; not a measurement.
{"formula": "TaPd", "space_group": "P4/nmm", "property": "thermal expansion", "method": {"name": "the quasi-harmonic approximation to first order (Grüneisen's relation), by finite displacements in r²SCAN", "program": "The DFT code for the forces and stresses, with our own scripts for the phonons and their sums", "known_error": "In our test of r²SCAN on 24 metals, mostly elements, the mean coefficient near 300 K was typically 10% from the measured one, and nine in ten were within 27%, while along an axis r²SCAN and PBEsol differed by up to 7 × 10⁻⁶/K in seven metals, and by 17 in a layered one."}, "notes": ["The phonons are frozen waves at 3 special wavevectors, in supercells of up to 16 atoms, with the crystal pulled and pushed by up to 0.8%.", "The modes and the stiffness are kept as at 0 K, so above 300 K a real crystal's coefficient usually rises further than these do.", "The full quasi-harmonic approximation, which lets the crystal soften as it swells, is no surer than the first order. Here it takes each frequency as a straight line in the strain, which raised its value by 1 to 8% in our test on seven cubic crystals.", "In our test, a finer set of wavevectors typically moved the Grüneisen parameter of a group of modes by under 0.1, but by up to 0.4, and its mean frequency by up to 6%.", "In a metal the axes are much less sure than their mean.", "Left out are defects, melting and other changes of phase, and any anharmonicity beyond the modes' shift with strain.", "The electrons are smeared by 0.25 eV, which weakens any anomaly that comes from the Fermi surface.", "A mean coefficient is over the directions, and at one temperature unless a range is named. The bulk moduli are Reuss's bound. Those at 0 and 300 K are the static lattice's at those temperatures' volumes, so they have only the softening that comes from swelling. The modes are grouped by frequency, and their Grüneisen parameters are weighted by heat capacity. Those, the thermal pressures and any compliances are at the volume of 0 K with zero-point motion, and the mean coefficient is the thermal pressure over three times the modulus there.", "The values leave out spin–orbit coupling."], "values": {"mean_linear_expansion_at_300_K_1e-6_per_K": 7.3, "expansion_by_axis_at_300_K_1e-6_per_K": {"a": 6.0, "b": 6.0, "c": 9.7}, "thermal_pressure_by_axis_at_300_K_MPa_per_K": {"a": 4.7, "b": 4.7, "c": 4.9}, "compliances_at_0_K_per_TPa": {"S11 + S12": 3.41, "S13": -2.02, "S33": 5.84}, "mean_linear_expansion_by_temperature_1e-6_per_K": {"100 K": 5.3, "200 K": 6.9, "300 K": 7.3, "400 K": 7.4, "500 K": 7.5, "700 K": 7.6, "1000 K": 7.6, "1300 K": 7.7}, "mean_linear_expansion_from_300_to_1000_K_1e-6_per_K": 7.5, "fully_quasi_harmonic_expansion_at_300_K_1e-6_per_K": 7.6, "mean_gruneisen_parameter_at_300_K": 1.93, "mean_frequency_by_third_of_the_modes_cm-1": {"lowest": 89, "middle": 141, "highest": 181}, "gruneisen_parameter_by_third_of_the_modes": {"lowest": 1.6, "middle": 2.0, "highest": 2.3}, "part_of_mean_expansion_by_third_of_the_modes_1e-6_per_K": {"lowest": 2.0, "middle": 2.4, "highest": 2.8}, "thermal_pressure_at_300_K_MPa_per_K": 4.7, "zero_point_swelling_percent_of_volume": 0.23, "volume_at_300_K_Å3_per_atom": 16.51, "density_at_300_K_g_per_cm3": 14.45, "static_bulk_modulus_GPa": 220, "bulk_modulus_at_0_K_GPa": 218, "bulk_modulus_at_300_K_GPa": 213, "heat_capacity_at_constant_pressure_at_300_K_J_per_K_mol_atoms": 24.7, "specific_heat_at_300_K_J_per_g_K": 0.172, "electrons_part_of_heat_capacity_J_per_K_mol_atoms": 0.4}, "structure": {"origin_choice": 2, "cell": {"a": 3.287, "c": 6.068}, "sites": [["Ta", "2c", 0.25, 0.25, 0.1446], ["Pd", "2c", 0.25, 0.25, 0.6307]], "relaxed_in": "r²SCAN", "starting_structure": "a calculated one from the Materials Project"}, "ground_state": {"method": "r²SCAN", "program": "dft", "energy_above_hull_meV_per_atom": 0, "magnetic_order": "none"}, "notes_on_the_results": {"notes": ["The wavevectors were chosen by the learned potentials PET-OMAD and PET-MAD, which give 8.0 and 8.4 × 10⁻⁶/K for the mean coefficient, on structures that the potentials relaxed and DFT didn't. In our tests such a set typically missed a denser one's mean coefficient by 1%, and one time in ten by 4%, and an axis by three times as much.", "No mode at these wavevectors has a negative Grüneisen parameter.", "In DFT the crystal passes our test of stability at the wavevectors that give these numbers, near the volume that zero-point motion gives it. It is stable throughout the zone in the learned potentials PET-OMAD, PET-MAD and PET-OMat, on structures that the potentials relaxed and DFT didn't.", "A separate calculation of its harmonic spectrum, by frozen waves, found no imaginary mode at its own wavevectors."]}, "run_times": {"this_property": ["The learned potential PET-OMAD, relaxation, and quasi-harmonic phonons in supercells (4-atom unit cell): 64 s on 4 vCPUs (AMD EPYC).", "The learned potential PET-MAD, relaxation, and quasi-harmonic phonons in supercells (4-atom unit cell): 99 s on 4 vCPUs (AMD EPYC).", "The learned potential PET-OMat, relaxation, and quasi-harmonic phonons in supercells (4-atom unit cell): 63 s on 4 vCPUs (AMD EPYC).", "r²SCAN single point, 14 runs (4 atoms, 2,028 k-points): from 12 s (526 eV cutoff) to 26 s (525 eV cutoff) on 4 vCPUs (AMD EPYC), summing to 4.6 min.", "r²SCAN single point, 44 runs (16 atoms): from 17 s to 51 s (both of those: 112 k-points) on 16 vCPUs, summing to 26 min.", "Together these used 7.4 vCPU-hours."]}}